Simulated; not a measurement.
{"material": "amorphous SiO₂/largely crystalline HfO₂ with an oxide layer of 75% Dy and 25% Lu", "family": "dipole layers between amorphous silica and largely crystalline hafnia", "design": {"dopant": "Dy", "codopant": "Lu", "share": 25}, "added_cations_1e14_per_cm2": {"Dy": 5.44, "Lu": 1.81}, "method": "Learned potentials made this structure. NEP89 quenched the two films, and PET-MAD relaxed them, and then, with every mass set to 25 u, melted the middle of the stack at 5000 K, held it at 3200 K for 4.5 ps, cooled it to 1400 K in 9 ps and then to 100 K, and relaxed it. r²SCAN in our DFT code at 500 eV (PAW, Γ point, dipole correction) then relaxed it for up to 12 steps, towards 0.12 eV/Å. Atoms tagged 0 stayed where the potentials put them, and those tagged 2 moved as one body. The undoped stacks' and crystalline oxides' values were calculated beforehand in our DFT code, with the same PAW files. A threshold shift is the vacuum step of a blank, which is the same stack with a layer of HfO₂, less this stack's. The learned potential is poor for open 4f shells, so it melted Y in place of Dy, and only the DFT relaxation tells the two apart. There Dy is trivalent, with its 4f electrons held in the core, so their levels are left out of the gap.", "check_against_measurements": "This method missed its check: for six elements, differences between mean shifts were 0.32 V off, where 0.25 was allowed and predicting no change gives 0.44. That supports a large change's direction, and not its size. The other quantities are unchecked. Measured with Dy alone, in other stacks: about −0.25 V from a 1 nm cap, of which an unknown share reached the interface (Van Elshocht et al., Journal of Vacuum Science and Technology B 27, 209, 2009). No measured shift was compared for Lu.", "limits": "There is no silicon channel, gate metal or fixed charge, and the layer was put at the interface by hand. The potentials have no explicit long-range electrostatics. PET-MAD's energies favour large dipoles more than r²SCAN's do, so it probably exaggerates differences between layers. The slab's free faces can set its gap. The melt's height is fixed by an assumed volume for each oxide, which the added thickness mostly repeats.", "note": "This is one small glass. Its step scatters from glass to glass by 0.6 to 1.2 V, depending on the layer, so only the mean of many is a prediction. A state's shares are as our DFT code divides it among the atoms, and another division would give other shares.", "caution": "Some of these results are doubtful; see the notes after them.", "zero_of_the_shifts": "The blank only adds HfO₂ to HfO₂, which should shift nothing, yet its vacuum step lies 0.26 ± 0.05 V from that of the stack with no layer, for an unknown cause. So the zero of these shifts is unsure by about that much, and those from the blank were mostly more negative than the measured ones.", "threshold_shift_of_all_cells_V": {"mean": -0.38, "standard_error": 0.07, "cells": 128, "mean_from_the_stack_with_no_layer": -0.116}, "r2SCAN": {"vacuum_step_hafnia_less_silica_eV": -2.062, "slab_gap_eV": 3.693, "highest_filled_state_shares": {"Si": 0.0, "O": 0.93, "Hf": 0.01, "Dy": 0.05, "Lu": 0.01}, "lowest_empty_state_shares": {"Si": 0.0, "O": 0.39, "Hf": 0.61, "Dy": 0.0, "Lu": 0.0}, "threshold_shift_V": 0.446, "largest_force_left_eV_per_angstrom": 0.102, "dopants": {"Dy": {"effective_coordination_number": 4.79, "oxygen_bond_angstrom": 2.239, "share_of_its_oxygens_on_Si": 0.45, "share_of_its_oxygens_on_Hf": 0.45}, "Lu": {"effective_coordination_number": 4.56, "oxygen_bond_angstrom": 2.183, "share_of_its_oxygens_on_Si": 0.6, "share_of_its_oxygens_on_Hf": 0.2}}, "Si_O_Si_bridges": 42, "oxygens_on_one_Si": 12, "O_O_bonds": 0}, "structure_from_the_learned_potentials": {"cell_angstrom": [10.5, 10.5, 29.0], "elements": "Si O Si O O O O O O Si O O O O Si Si O Si O Si O O O O Si O Si Si O O Si O O Si Si Si O O O Si O Si O O O Si Si Si Si O O O O O O O O O O O Si Si O O Si O O Si O O O O Hf O O O O O O O O O O O Hf Hf Hf O Hf O O O O O Hf Hf O O Hf O Hf O O O Hf O O O O Hf Hf O O Hf O O O O Hf Hf O O Hf Hf O O Hf O O Hf O O O Hf Hf O O O Hf O Hf O Hf O Dy Lu O Dy O O Dy Dy Dy O O O Lu O O O Dy O O O", "tags": "11101010110010101110000110000110000010011010110111100110111000100001110011112122211211121222111221212222121122212221211121121112211112211221222211111111111111111111", "positions_angstrom": [[6.986, 0.117, 11.204], [9.874, 1.294, 9.956], [2.57, 8.733, 11.367], [9.895, 1.526, 6.076], [5.635, 2.897, 12.533], [2.95, 8.216, 5.353], [3.732, 8.589, 12.499], [3.954, 6.67, 8.778], [5.329, 5.744, 14.149], [1.949, 1.147, 11.894], [7.539, 0.433, 5.307], [5.524, 9.154, 5.278], [1.588, 7.448, 11.534], [8.316, 4.594, 7.719], [8.747, 2.258, 10.655], [4.426, 3.384, 8.601], [3.461, 1.529, 12.287], [7.278, 4.251, 8.909], [1.67, 2.014, 10.557], [0.412, 2.685, 6.618], [1.203, 8.597, 7.265], [1.874, 0.763, 8.243], [1.94, 2.366, 6.202], [7.592, 5.319, 10.104], [8.612, 5.089, 11.386], [10.326, 4.081, 6.053], [7.068, 9.426, 5.748], [8.041, 10.284, 8.348], [0.317, 2.795, 8.247], [5.521, 8.161, 10.178], [0.406, 0.411, 14.369], [9.375, 7.399, 7.299], [2.1, 6.208, 6.848], [9.219, 7.242, 5.681], [4.06, 9.236, 6.008], [2.875, 1.327, 7.053], [0.745, 4.083, 16.332], [3.12, 4.274, 8.273], [8.546, 5.795, 5.356], [3.922, 5.527, 15.059], [6.942, 9.554, 12.411], [1.636, 7.568, 6.075], [8.004, 1.29, 11.726], [5.764, 4.244, 8.248], [7.597, 2.834, 9.653], [4.781, 2.095, 11.476], [8.265, 1.59, 6.184], [4.351, 8.219, 9.074], [0.579, 6.824, 10.43], [4.419, 2.993, 10.172], [7.632, 10.038, 9.854], [0.289, 7.352, 5.148], [3.415, 0.221, 6.009], [9.887, 6.076, 11.208], [3.071, 8.889, 9.848], [9.588, 9.929, 8.012], [7.735, 5.288, 12.711], [5.534, 0.756, 10.922], [9.301, 3.584, 11.4], [7.849, 1.303, 7.763], [10.303, 8.498, 8.062], [2.657, 5.803, 8.322], [1.426, 5.908, 9.395], [7.112, 9.356, 7.38], [8.732, 4.411, 6.175], [4.313, 8.902, 7.559], [8.168, 8.371, 5.147], [0.825, 1.628, 9.23], [1.713, 10.073, 11.646], [10.444, 8.062, 9.599], [4.19, 2.051, 7.699], [7.878, 3.098, 5.682], [4.205, 10.36, 18.067], [4.023, 10.401, 16.14], [7.768, 3.349, 19.913], [7.588, 2.125, 14.772], [0.771, 4.365, 23.852], [2.783, 3.51, 17.984], [4.272, 4.366, 23.852], [0.772, 9.614, 23.853], [9.524, 1.956, 21.843], [4.196, 0.859, 20.064], [0.744, 3.3, 19.687], [7.772, 9.613, 23.852], [7.558, 10.166, 18.384], [4.215, 4.912, 18.41], [6.28, 7.428, 19.724], [4.273, 9.614, 23.852], [2.363, 7.335, 19.75], [6.023, 9.931, 22.033], [6.02, 1.958, 21.843], [9.523, 9.931, 22.032], [7.837, 6.07, 20.182], [7.815, 9.568, 16.494], [0.736, 4.704, 18.216], [2.521, 8.464, 23.423], [4.269, 7.174, 23.79], [8.467, 7.235, 14.958], [9.523, 3.214, 23.425], [9.507, 0.547, 18.362], [4.273, 5.799, 22.322], [7.774, 4.364, 23.853], [7.775, 7.172, 23.793], [4.274, 1.924, 23.799], [9.632, 7.347, 19.637], [2.522, 4.683, 22.034], [10.273, 8.475, 17.875], [2.754, 8.938, 18.569], [9.523, 4.678, 22.03], [6.023, 3.214, 23.426], [9.523, 8.463, 23.424], [7.691, 0.843, 20.18], [0.772, 7.172, 23.797], [4.274, 0.552, 22.327], [2.516, 7.21, 21.839], [4.199, 3.47, 20.065], [0.773, 1.923, 23.798], [9.425, 10.254, 14.241], [7.762, 4.737, 18.291], [0.854, 10.007, 18.694], [2.524, 1.961, 21.844], [7.995, 8.603, 19.627], [9.441, 2.115, 19.705], [2.522, 3.216, 23.427], [0.805, 0.838, 20.237], [5.655, 9.017, 18.645], [2.552, 2.251, 19.731], [6.024, 4.681, 22.034], [6.023, 7.207, 21.841], [5.967, 2.332, 19.741], [4.572, 5.622, 16.574], [2.312, 0.976, 18.078], [5.913, 3.8, 18.264], [7.774, 0.549, 22.325], [0.772, 5.801, 22.323], [0.389, 1.48, 15.605], [4.337, 6.409, 19.972], [7.772, 1.922, 23.795], [0.774, 0.551, 22.326], [0.748, 6.049, 20.19], [7.775, 5.798, 22.323], [9.526, 7.206, 21.841], [6.022, 8.464, 23.422], [2.524, 9.935, 22.035], [6.605, 6.883, 15.805], [6.626, 3.947, 13.947], [0.747, 8.608, 20.164], [2.306, 2.575, 16.034], [2.344, 6.011, 18.251], [6.021, 1.032, 18.127], [5.762, 7.709, 12.361], [7.24, 10.456, 14.515], [9.788, 8.527, 15.713], [1.338, 9.63, 14.77], [6.536, 6.44, 18.046], [9.567, 5.896, 18.189], [3.451, 8.849, 14.682], [2.989, 6.826, 14.896], [0.968, 1.403, 13.172], [5.656, 8.526, 14.53], [9.263, 3.084, 15.838], [9.309, 3.292, 17.98], [3.406, 4.005, 14.882], [7.665, 4.661, 16.18]]}, "structure_after_r2SCAN": {"cell_angstrom": [10.5, 10.5, 29.0], "elements": "Si O Si O O O O O O Si O O O O Si Si O Si O Si O O O O Si O Si Si O O Si O O Si Si Si O O O Si O Si O O O Si Si Si Si O O O O O O O O O O O Si Si O O Si O O Si O O O O Hf O O O O O O O O O O O Hf Hf Hf O Hf O O O O O Hf Hf O O Hf O Hf O O O Hf O O O O Hf Hf O O Hf O O O O Hf Hf O O Hf Hf O O Hf O O Hf O O O Hf Hf O O O Hf O Hf O Hf O Dy Lu O Dy O O Dy Dy Dy O O O Lu O O O Dy O O O", "tags": "11101010110010101110000110000110000010011010110111100110111000100001110011112122211211121222111221212222121122212221211121121112211112211221222211111111111111111111", "positions_angstrom": [[7.081, 0.266, 11.171], [9.965, 1.264, 9.978], [2.486, 8.928, 11.293], [9.895, 1.526, 6.076], [5.683, 2.874, 12.608], [2.95, 8.216, 5.353], [3.682, 8.988, 12.388], [3.954, 6.67, 8.778], [5.431, 6.371, 13.796], [1.979, 1.333, 11.774], [7.539, 0.433, 5.307], [5.524, 9.154, 5.278], [1.58, 7.603, 11.548], [8.316, 4.594, 7.719], [8.864, 2.31, 10.587], [4.426, 3.384, 8.601], [3.506, 1.561, 12.23], [7.288, 4.266, 8.923], [1.774, 2.191, 10.433], [0.412, 2.685, 6.618], [1.203, 8.597, 7.265], [1.874, 0.763, 8.243], [1.94, 2.366, 6.202], [7.62, 5.284, 10.182], [8.736, 5.057, 11.4], [10.326, 4.081, 6.053], [7.068, 9.426, 5.748], [8.041, 10.284, 8.348], [0.317, 2.795, 8.247], [5.477, 8.267, 10.128], [0.425, 1.02, 14.288], [9.375, 7.399, 7.299], [2.1, 6.208, 6.848], [9.219, 7.242, 5.681], [4.06, 9.236, 6.008], [2.875, 1.327, 7.053], [0.891, 4.843, 15.92], [3.12, 4.274, 8.273], [8.546, 5.795, 5.356], [4.039, 6.149, 14.739], [7.05, 9.763, 12.405], [1.636, 7.568, 6.075], [8.081, 1.437, 11.717], [5.764, 4.244, 8.248], [7.658, 2.839, 9.627], [4.842, 2.154, 11.472], [8.265, 1.59, 6.184], [4.297, 8.236, 9.049], [0.61, 6.885, 10.454], [4.476, 3.074, 10.195], [7.687, 10.08, 9.868], [0.289, 7.352, 5.148], [3.415, 0.221, 6.009], [9.931, 6.142, 11.256], [3.0, 8.93, 9.775], [9.588, 9.929, 8.012], [8.041, 5.031, 12.852], [5.611, 0.85, 10.87], [9.536, 3.629, 11.204], [7.849, 1.303, 7.763], [10.303, 8.498, 8.062], [2.657, 5.803, 8.322], [1.466, 5.949, 9.44], [7.112, 9.356, 7.38], [8.732, 4.411, 6.175], [4.313, 8.902, 7.559], [8.168, 8.371, 5.147], [0.869, 1.652, 9.209], [1.614, 10.278, 11.515], [10.446, 8.086, 9.6], [4.19, 2.051, 7.699], [7.878, 3.098, 5.682], [4.311, 11.179, 17.714], [4.06, 11.25, 15.8], [7.904, 4.154, 19.548], [7.606, 2.661, 14.802], [0.878, 5.238, 23.477], [2.883, 4.327, 17.622], [4.38, 5.239, 23.477], [0.879, 10.488, 23.478], [9.631, 2.829, 21.468], [4.302, 1.698, 19.691], [0.841, 4.139, 19.289], [7.88, 10.486, 23.477], [7.659, 10.951, 18.025], [4.33, 5.712, 18.104], [6.388, 8.246, 19.361], [4.381, 10.487, 23.477], [2.464, 8.162, 19.369], [6.13, 10.804, 21.658], [6.128, 2.831, 21.468], [9.631, 10.804, 21.657], [7.97, 6.9, 19.818], [7.864, 10.086, 16.237], [0.856, 5.506, 17.781], [2.629, 9.337, 23.048], [4.376, 8.047, 23.415], [8.475, 7.834, 14.545], [9.631, 4.087, 23.05], [9.594, 1.323, 18.005], [4.38, 6.672, 21.947], [7.882, 5.238, 23.478], [7.882, 8.046, 23.418], [4.381, 2.797, 23.424], [9.739, 8.158, 19.262], [2.629, 5.556, 21.659], [10.371, 9.253, 17.548], [2.858, 9.756, 18.192], [9.631, 5.551, 21.655], [6.13, 4.087, 23.051], [9.631, 9.336, 23.049], [7.782, 1.672, 19.811], [0.88, 8.045, 23.422], [4.381, 1.425, 21.952], [2.624, 8.083, 21.464], [4.289, 4.298, 19.718], [0.881, 2.796, 23.423], [9.458, 10.861, 14.139], [7.883, 5.501, 17.945], [0.951, 10.813, 18.311], [2.632, 2.834, 21.469], [8.094, 9.416, 19.273], [9.562, 2.93, 19.298], [2.63, 4.089, 23.052], [0.915, 1.675, 19.848], [5.729, 9.824, 18.323], [2.643, 3.088, 19.361], [6.131, 5.555, 21.659], [6.131, 8.08, 21.466], [6.081, 3.122, 19.369], [4.705, 6.294, 16.23], [2.421, 1.801, 17.715], [6.018, 4.586, 17.953], [7.881, 1.422, 21.95], [0.879, 6.674, 21.948], [0.433, 2.228, 15.373], [4.43, 7.238, 19.636], [7.88, 2.796, 23.42], [0.881, 1.424, 21.951], [0.852, 6.887, 19.808], [7.882, 6.671, 21.948], [9.633, 8.08, 21.466], [6.13, 9.337, 23.048], [2.631, 10.808, 21.66], [6.672, 7.533, 15.516], [6.409, 4.246, 13.978], [0.853, 9.451, 19.799], [2.408, 3.24, 15.744], [2.461, 6.831, 17.876], [6.128, 1.825, 17.749], [5.682, 8.109, 12.279], [7.256, 11.034, 14.32], [9.824, 9.057, 15.41], [1.345, 10.25, 14.762], [6.592, 7.188, 17.732], [9.674, 6.707, 17.771], [3.468, 9.47, 14.522], [3.024, 7.375, 14.602], [1.013, 1.798, 12.977], [5.58, 9.163, 14.459], [9.322, 3.938, 15.359], [9.433, 4.085, 17.557], [3.726, 4.56, 14.578], [7.669, 5.35, 15.895]]}, "notes_on_the_results": {"known_limit": "Where our DFT code holds a lanthanide's 4f shell in the core, it uses pslibrary's PAW files with an added f projector. That projector was set by agreement with VASP, so a repeat in VASP isn't wholly independent. "}, "run_times": ["melt and quench of 2 cells with the learned potential PET-MAD, 64 runs (164 atoms): 1,991 to 6,834 s each on 4 vCPUs (AMD EPYC, Intel Xeon).", "r²SCAN relaxation in our DFT code, 128 runs (164 atoms): 151 to 884 s each on 16 vCPUs (AMD EPYC, Intel Xeon).", "HSE06 single point in our DFT code, 4 runs (164 atoms): 485 to 964 s each on 16 vCPUs (AMD EPYC, Intel Xeon)."]}